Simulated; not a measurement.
{"formula": "La6RuBi2", "space_group": "P-62m", "property": "electric field gradients and quadrupole couplings", "method": {"name": "r²SCAN+rVV10", "program": "dft", "known_error": "In our tests on 74 crystals, none a known magnet or with a U, 83 quadrupole couplings lay typically 10% from the measured ones, but small ones can be far off, and in four salts with nearly degenerate d orbitals Fe's Mössbauer splittings were mostly 1.6 to 3 times too large."}, "notes": ["The gradients are for atoms at rest. Vzz is the tensor's principal value of largest size. A coupling is the size of eQVzz/h, for the isotope's tabulated quadrupole moment Q (Stone, IAEA, INDC(NDS)-0833, 2021, and for Bi arXiv:2503.19488). A site's number counts its element's sites in the structure's order. The gradients are calculated with harder PAW data than usual, which can change the gradients at elements other than Bi by about a tenth.", "Spin–orbit coupling is left out, which can move the gradients at and beside Bi. In our tests it moved some heavy elements' by next to nothing, and Bi's in Bi₂Se₃ by over half.", "The remaining notes are on the crystal's structure and ground state.", "r²SCAN+rVV10 can give a metal moments that are too large, or that the real one lacks, and can choose the wrong order."], "caution": "Some of these results are doubtful; see the notes after them.", "structure": {"cell": {"a": 8.818, "c": 4.255}, "sites": [["La", "3f", 0.4061, 0, 0], ["La", "3g", 0.7684, 0, 0.5], ["Ru", "1a", 0, 0, 0], ["Bi", "2d", "1/3", "2/3", 0.5]], "relaxed_in": "r²SCAN+rVV10", "starting_structure": "a calculated one, made by putting other elements into a structure from the Materials Project or the Crystallography Open Database and relaxing it with the learned potential PET-OMat"}, "values": {"sites": {"La1": {"Vzz_1e21_V_per_m2": 8.4, "asymmetry": 0.08, "isotope": "139La", "quadrupole_coupling_size_MHz": 41.9, "highest_NQR_line_MHz": 8.96}, "La2": {"Vzz_1e21_V_per_m2": null}, "Ru": {"Vzz_1e21_V_per_m2": 7.67, "asymmetry": 0.48, "isotope": "101Ru", "quadrupole_coupling_size_MHz": 85.3, "highest_NQR_line_MHz": 24.6}, "Bi": {"Vzz_1e21_V_per_m2": -4.79, "asymmetry": 0.91, "Vzz_axis": "along c", "isotope": "209Bi", "quadrupole_coupling_size_MHz": 48.9, "highest_NQR_line_MHz": 7.58}}}, "ground_state": {"method": "r²SCAN+rVV10", "program": "dft", "energy_above_hull_meV_per_atom": 50, "magnetic_order": "ferromagnetic"}, "notes_on_the_results": {"notes": ["In 10²¹ V/m², Vzz comes out as −2.61 (asymmetry 0.62) at La2. That isn't given as a value, since it changes much with the k-points.", "At Bi, a coarser mesh of k-points changes the gradient by 16%.", "By Löwdin's projections, Bi's p orbital along the axis of Vzz holds 1.26 electrons, and the two across it 1.24 each on average. These counts move charge from anions to cations, so they compare only between sites with like neighbours, and to about 0.03 electron. In our tests an imbalance of under 0.2 electron followed the gradient poorly.", "At La1 and Ru, a coarser mesh of k-points may change the gradient by up to a quarter, or by 0.04 × 10²¹ V/m² where it is small.", "The gradients are those of the magnetic state, whose order, uneven filling of the orbitals or slight distortion can give a site a gradient or an asymmetry that the structure's symmetry forbids. Where it makes a site's atoms differ, the largest is given. Vzz runs from +7.76 to +8.40 at La1 and from −2.61 to +1.56 at La2. An NQR line leaves out the hyperfine field of that order, which would split it.", "Where the asymmetry is near 1, Vzz's sign and axis say little.", "The remaining notes are on the crystal's structure and ground state.", "In its magnetic order, a distortion strains the crystal by up to 0.6% and shifts atoms by up to 0.07 Å, which is averaged out in the structure that is given."]}, "run_times": {"this_property": ["r²SCAN+rVV10 single point with electric field gradients, 2 runs (9 atoms, spin-polarised, 800 eV cutoff): 6.7 min (660 k-points) and 15 min (1,440 k-points) on 16 vCPUs (AMD EPYC).", "r²SCAN+rVV10 single point, 2 runs (9 atoms, 432 k-points, spin-polarised): 94 s to 6.8 min each on 16 vCPUs (AMD EPYC).", "Together these used 7.9 vCPU-hours."]}}